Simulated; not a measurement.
{"formula": "Cs3MgBr6", "space_group": "Cmc2_1", "property": "plasma frequency and Fermi velocity", "method": {"name": "r²SCAN+rVV10", "program": "The DFT code and BoltzTraP2 26.3.1", "known_error": "In our tests on 28 metals, its plasma frequencies missed the measured ones by 13% in the median and were mostly too high, most of all in the magnets Fe and FeSn, at 1.7 and 2.6 times the measured."}, "notes": ["BoltzTraP2 interpolated the bands from 125 irreducible k-points. The sums over the Fermi surface are at 300 K, without spin–orbit coupling. The plasma frequency is Drude's, unscreened. All electrons are taken to have one mean free path λ, which isn't calculated. Correlations that make electrons heavier are left out."], "caution": "Some of these results are doubtful; see the notes after them.", "values": {"plasma_frequency_eV": 2.02, "rms_fermi_velocity_1e5_m_per_s": 12.0, "resistivity_times_mean_free_path_1e-16_ohm_m2": 144, "lowest_plasma_frequency_eV": 0.01, "highest_plasma_frequency_eV": 3.49, "resistivity_times_mean_free_path_along_best_axis_1e-16_ohm_m2": 48.1, "resistivity_times_mean_free_path_along_worst_axis_1e-16_ohm_m2": null}, "structure": {"cell": {"a": 15.378, "b": 19.381, "c": 5.851}, "sites": [["Cs", "4a", 0, 0.1175, 0], ["Cs", "8b", 0.183, 0.3835, 0.0279], ["Mg", "4a", 0, 0.2942, 0.5576], ["Br", "4a", 0, 0.2892, 0.1274], ["Br", "4a", 0, 0.4217, 0.6199], ["Br", "8b", 0.1398, 0.2325, 0.6351], ["Br", "8b", 0.1582, 0.0012, 0.2649]], "relaxed_in": "r²SCAN+rVV10", "starting_structure": "a calculated one from the Alexandria database"}, "ground_state": {"method": "r²SCAN+rVV10", "program": "dft", "energy_above_hull_meV_per_atom": 105, "magnetic_order": "none"}, "notes_on_the_results": {"notes": ["The plasma frequency is 0.01 eV in the ab plane and 3.49 along c, with a root mean square of 2.02. On their own k-mesh, these sums have 0.047 states per eV and atom at the Fermi level.", "The resistivity times λ is over 100000 × 10⁻¹⁶ Ω m² in the ab plane and 48.1 along c, with a harmonic mean of 144. A product of over 999 isn't given as a value, since it is only rough, and the k-mesh's noise can make it far too low.", "A plasma frequency under 0.2 eV may be mostly the k-mesh's noise.", "Its free electrons move almost only along one direction. Such a metal often opens a gap by a Peierls distortion, which needs a larger cell or less symmetry than the relaxation allows.", "The remaining notes are on the crystal's structure and ground state.", "In our runs, under 1% of the halogen-rich crystals that began from a measured structure were metals without moments. So the real crystal may distort, split its valences or take moments, and have a gap, though HSE06 seldom opened one in such a metal's own structure."]}, "run_times": {"this_property": ["r²SCAN+rVV10 single point with band energies, 5 runs (20 atoms, 64 k-points): from 29 s (bands at 24 k-points) to 2.9 min (bands at 320 k-points) on 16 vCPUs (Intel Xeon), summing to 8.1 min.", "BoltzTraP2, band interpolation and Boltzmann transport, 3 runs (20 atoms, 2 bands): from 2 s (24 irreducible k-points) to 2 s (125 irreducible k-points) on 4 vCPUs (Intel Xeon), summing to 6 s.", "Together these used 2.2 vCPU-hours."]}}